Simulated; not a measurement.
{"formula": "ScCr2Al4", "space_group": "I4/mmm", "property": "magnetic ground state among collinear orders", "method": {"name": "r²SCAN", "program": "dft", "known_error": "On metals of V to Ni other than oxides and halides in our tests, it told rightly whether a magnet has a net moment or is an antiferromagnet in 82 of 96, made strong magnets' net moments 14% too large on average, and gave moments to 13 of 22 that have no magnetic order. Its competing phases and elements may have used any of our builds. Put on one zero, their energies agreed within 0.13 meV per atom in nine of ten, but about one magnetic run in fifty ended in another state."}, "notes": ["The moments are spins alone, and a site's is that within a sphere whose radius is about 0.4 of its atom's shortest bond.", "Moments that are too large can reverse the polarisation's sign, as they do in iron.", "r²SCAN puts the magnetic metals Cr, Fe and Co too low in energy beside many of their compounds, so one that has been made can seem unstable, most of all where that element is among its competing phases.", "In our tests r²SCAN made most magnetic metals' net moments too large, a few by over half. A weak moment can be several times too large, and even a large one may not be real."], "caution": "Some of these results are doubtful; see the notes after them.", "structure": {"cell": {"a": 6.64, "c": 5.097}, "sites": [["Sc", "2a", 0, 0, 0], ["Cr", "4d", 0, 0.5, 0.25], ["Al", "8h", 0.3038, 0.3038, 0]], "relaxed_in": "r²SCAN", "starting_structure": "a calculated one from the Alexandria database"}, "values": {"magnetic_order": "ferrimagnetic", "kind_of_order_is_decided_in_this_method": true, "net_moment_μB_per_formula_unit": 0.13, "magnetisation_T": 0.013, "site_moments_μB": {"Sc": 0.07, "Cr": [2.83, -2.83]}, "spin_polarisation_at_fermi_level_percent": -4, "list_of_orders": [{"order": "the ground state's order (spins opposed in all of the Cr–Cr pairs at 2.55 Å and none at 4.70 Å)", "energy_meV_per_magnetic_atom": -375}, {"order": "spins opposed in all of the Cr–Cr pairs at 2.55 Å and all at 4.70 Å", "energy_meV_per_magnetic_atom": -315}, {"order": "spins opposed in half of the Cr–Cr pairs at 2.55 Å and half at 4.70 Å", "energy_meV_per_magnetic_atom": -133}, {"order": "spins opposed in none of the Cr–Cr pairs at 2.55 Å and half at 4.70 Å (1.2 μB on Cr)", "energy_meV_per_magnetic_atom": -10.7}, {"order": "parallel spins", "energy_meV_per_magnetic_atom": 0}]}, "ground_state": {"method": "r²SCAN", "program": "dft", "energy_above_hull_meV_per_atom": 65}, "notes_on_the_results": {"notes": ["By their coarse meshes of k-points, the list's energies can be several meV off.", "The polarisation is averaged over about 0.1 eV, and is negative since it favours the minority spin.", "Spins are opposed in all of the Cr–Cr pairs at 2.55 Å.", "This is the lowest state found from 25 collinear starts. The list's distances and energies, per Cr, are from rougher runs with fewer k-points, on one structure close to the final one. With the two compared states relaxed and with the full k-points, this state lies 242 meV per Cr below parallel spins. The list leaves out further states, from +30 up."]}}